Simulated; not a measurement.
{"formula": "La5NiGe2", "space_group": "Pbam", "property": "Bader charges", "method": {"name": "r²SCAN, with Bader's analysis of the density", "program": "our DFT code", "known_error": "In our tests on over 100 crystals, our DFT code's and VASP's mean charges of an element differed by 0.01 e in the median, and by about 0.3 e at most, in perchlorates, where our DFT code's match a calculation with all the electrons."}, "notes": ["Sites are numbered by element in the order of the structure's list, and are given only where an element's atoms differ by 0.05 e or more.", "A Bader charge is not an oxidation state: in a salt it's usually smaller, and in an alloy it also counts how the atoms share the space.", "Our own script averages the atoms' charges, and gives any maximum of the density on a bond between two like atoms of a non-metal or metalloid to those atoms.", "Electrons between the atoms, as in an electride, count as an atom's unless the density has a maximum there."], "structure": {"cell": {"a": 8.076, "b": 12.662, "c": 4.52}, "sites": [["La", "2a", 0, 0, 0], ["La", "4g", 0.1642, 0.2856, 0], ["La", "4h", 0.1752, 0.5652, 0.5], ["Ni", "2c", 0, 0.5, 0], ["Ge", "4h", 0.0587, 0.8296, 0.5]], "relaxed_in": "r²SCAN", "starting_structure": "a calculated one from the Alexandria database"}, "values": {"mean_charges_e": {"La": 1.12, "Ni": -1.74, "Ge": -1.92}, "charges_of_unlike_sites_e": {"La1": 1.02, "La2": 1.32, "La3": 0.97}, "mean_basin_volumes_Å3": {"La": 26.4, "Ni": 28.2, "Ge": 35.5}}, "ground_state": {"method": "r²SCAN", "program": "our DFT code", "energy_above_hull_meV_per_atom": 0, "magnetic_order": "none"}, "run_times": {"this_property": ["Our DFT code, r²SCAN single point with Bader charges (16 atoms, 192 k-points): 41 s on 16 vCPUs (Intel Xeon)."]}}